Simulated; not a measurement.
{"formula": "EuCl2", "space_group": "Pnma", "property": "band gap", "method": {"name": "HSE06, without phonons or spin–orbit coupling", "program": "our DFT code", "known_error": "In our tests on three rock-salt chalcogenides of divalent europium, HSE06's gap was 1 to 1.5 eV narrower than the measured one, and we have no test on its other compounds."}, "notes": ["The least direct gap is taken within one spin.", "With divalent europium this gap depends on the code: VASP's is usually about 0.3 eV narrower than our DFT code's.", "HSE06 with spin–orbit coupling isn't set up here for magnets.", "Coordinates of k are in the reciprocal axes of the conventional cell.", "The remaining notes are on the crystal's structure and ground state.", "r²SCAN can make the volume of a compound of divalent Eu 5% too small.", "Going by its formulas, the lowest mixture of competing phases holds more trivalent Eu than the crystal does. r²SCAN binds that ion too weakly, and so puts the crystal too low against that mixture, by up to about 30 meV per atom.", "r²SCAN puts europium's filled 4f states too high, so the real gap may be much wider than r²SCAN's.", "r²SCAN+rVV10 can choose the wrong magnetic order, or give one to a crystal that really has none."], "values": {"band_gap_eV": 3.37, "gap_type": "indirect", "valence_top_at": "zone-boundary point k = (0.5, 0, 0)", "conduction_bottom_at": "Γ", "least_direct_gap_eV": 3.4, "least_direct_gap_at": "Γ", "band_gap_with_spin_orbit_eV": null}, "structure": {"cell": {"a": 7.447, "b": 4.435, "c": 8.902}, "sites": [["Eu", "4c", 0.2496, 0.25, 0.118], ["Cl", "4c", 0.0248, 0.25, 0.8334], ["Cl", "4c", 0.1435, 0.25, 0.4291]], "relaxed_in": "r²SCAN+rVV10", "starting_structure": "a calculated one from the Materials Project"}, "ground_state": {"method": "r²SCAN+rVV10", "program": "our DFT code", "energy_above_hull_meV_per_atom": 0, "band_gap_eV": 1.21, "magnetic_order": "ferromagnetic"}, "notes_on_the_results": {"notes": ["Both edges belong to the majority spin."]}, "run_times": {"this_property": ["Our DFT code, HSE06 single point with band energies (12 atoms, 45 k-points, bands at 8 k-points, spin-polarised): 60 s on 16 vCPUs (AMD EPYC)."]}}